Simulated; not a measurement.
{"formula": "Cs2Li3I5", "space_group": "C2/m", "property": "spin–orbit splittings at the band edges", "method": {"name": "r²SCAN with spin–orbit coupling", "program": "dft", "known_error": "In our tests on 11 semiconductors with no atom heavier than tellurium, r²SCAN's split-off energies were typically 5% under the measured ones (in Carrier and Wei, arXiv:cond-mat/0403409), while its gaps are usually too narrow, and its spin splittings have had only one test against measurement (Sakano et al., arXiv:1205.3005)."}, "notes": ["The bands, and so the gap, were made self-consistent with spin–orbit coupling, with no atom moved.", "The crystal has an inversion, which with time reversal keeps every level twofold, so no band's spins are split.", "The remaining notes are on the crystal's structure and ground state.", "The gap of a halide in r²SCAN+rVV10 is typically 25 to 35% too narrow, by our tests.", "With spin–orbit coupling a gap in r²SCAN+rVV10 is usually too narrow, so it needn't be nearer the real one than the gap without."], "caution": "Some of these results are doubtful; see the notes after them.", "values": {"r²SCAN_gap_without_the_coupling_eV": 4.65, "r²SCAN_gap_with_the_coupling_eV": 4.39, "valence_top_at": "Γ", "conduction_bottom_at": "Γ", "valence_spin_splitting_meV": 0, "valence_spin_splitting_coefficient_α_eV_Å": 0, "conduction_spin_splitting_meV": 0, "conduction_spin_splitting_coefficient_α_eV_Å": 0}, "structure": {"cell": {"a": 16.652, "b": 4.653, "c": 10.834, "beta": 115.58}, "sites": [["Cs", "4i", 0.1841, 0, 0.7256], ["Li", "2a", 0, 0, 0], ["Li", "4i", 0.4489, 0, 0.7071], ["I", "2d", 0, 0.5, 0.5], ["I", "4i", 0.1418, 0, 0.3079], ["I", "4i", 0.3972, 0, 0.0588]], "relaxed_in": "r²SCAN+rVV10", "starting_structure": "a calculated one from the Materials Project"}, "ground_state": {"method": "r²SCAN+rVV10", "program": "dft", "energy_above_hull_meV_per_atom": 0, "magnetic_order": "none"}, "notes_on_the_results": {"notes": ["Without the coupling, the valence edge at Γ has three levels within 257 meV. With it, the second pair of levels there lies 194 meV lower than the first, and the third 419 meV lower. The closest fit to one threefold level has a split-off energy of 270 meV. That doesn't count as a value, since without the coupling another level lies only 88 meV beyond them, and may be among those pairs.", "Without the coupling, the conduction edge isn't a threefold level that lies clear of the other bands, so it gets no split-off energy."]}, "run_times": {"this_property": ["r²SCAN single point, 2 runs (10 atoms): 10 s (30 k-points) and 18 s (108 k-points) on 4 vCPUs (AMD EPYC).", "r²SCAN single point with band energies (10 atoms, 30 k-points, bands at 63 k-points): 10 s on 16 vCPUs (AMD EPYC).", "r²SCAN single point with band energies (10 atoms, 30 k-points, bands at 10 k-points): 12 s on 4 vCPUs (AMD EPYC).", "r²SCAN+SOC single point with band energies (10 atoms, 30 k-points, with a search for the band edges over many further k-points): 21 s on 16 vCPUs (AMD EPYC).", "Together these used 11 vCPU-minutes."]}}